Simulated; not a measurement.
{"formula": "K2Ti6O13", "space_group": "C2/m", "property": "relaxed structure and ground state", "method": {"name": "r²SCAN+D4", "program": "dft", "in_general": "The crystal is relaxed with density functional theory in a plane-wave PAW code, using r²SCAN+D4, with spin. That is r²SCAN, a meta-GGA functional, with the D4 correction for dispersion forces. DFT starts from a learned potential's guess (PET-MAD or PET-OMat) where that lies near the starting structure, and from the starting structure too where the guess goes far. A few collinear magnetic orders are tried wherever a moment survives, and the relaxation keeps the starting symmetry unless such an order lowers it. All this is at 0 K, for perfectly ordered crystals, without zero-point energy, spin–orbit coupling or a Hubbard U. D4 adds an attraction between pairs of atoms, whose strength goes by their elements, their numbers of neighbours and their estimated charges, and a term for triples. For many elements the pairs' strength can change abruptly with the number of neighbours, which put steps of up to 40 meV per atom in the energies of their measured crystals as we scaled the cells. Such steps turned up with Be, Na, Mg, K, Ca, Cr, Mn, Fe, Co, Ni, Rb, Sr, Tc, Ru, Pd, In, Sn, Cs, Ba, Eu, Re, Os, Tl and Pb, though seldom with some of them. Smaller ones, of up to about 7 meV per atom, also turned up with some of the other elements, most often Mo and W."}, "notes": ["The dispersion term of r²SCAN+D4 can change abruptly with an atom's number of neighbours. As we scaled measured crystals' cells, this put steps of up to 12 meV per atom in the energies of some with K. We didn't check this crystal or its elements' references for such a step. One could make its cell and energy wrong."], "values": {"volume_Å3_per_atom": 12.6, "density_g_per_cm3": 3.6, "formation_energy_eV_per_atom": -3.242, "band_gap_eV": 3.31, "least_direct_gap_eV": 3.39, "magnetic_order": "none"}, "structure": {"cell": {"a": 15.577, "b": 3.779, "c": 9.122, "beta": 99.75}, "sites": [["K", "4i", 0.4546, 0, 0.2455], ["Ti", "4i", 0.1146, 0, 0.0964], ["Ti", "4i", 0.1706, 0, 0.4375], ["Ti", "4i", 0.2318, 0, 0.7758], ["O", "2a", 0, 0, 0], ["O", "4i", 0.0775, 0, 0.291], ["O", "4i", 0.1341, 0, 0.616], ["O", "4i", 0.1668, 0, 0.9158], ["O", "4i", 0.2393, 0, 0.2409], ["O", "4i", 0.2966, 0, 0.5716], ["O", "4i", 0.3581, 0, 0.8868]], "relaxed_in": "r²SCAN+D4", "starting_structure": "a measured one from the Crystallography Open Database", "before_relaxation": {"space_group": "C2/m", "cell": {"a": 15.582, "b": 3.82, "c": 9.112, "beta": 99.76}, "sites": [["K", "4i", 0.454, 0, 0.2474], ["Ti", "4i", 0.1142, 0, 0.098], ["Ti", "4i", 0.1716, 0, 0.4386], ["Ti", "4i", 0.2325, 0, 0.7762], ["O", "2a", 0, 0, 0], ["O", "4i", 0.0764, 0, 0.291], ["O", "4i", 0.133, 0, 0.616], ["O", "4i", 0.1677, 0, 0.917], ["O", "4i", 0.237, 0, 0.237], ["O", "4i", 0.2964, 0, 0.572], ["O", "4i", 0.3591, 0, 0.891]]}}, "measured": ["Measured at an unlisted temperature: a = 15.582 Å, b = 3.820 Å, c = 9.112 Å and β = 99.76° (Cid-Dresdner and Buerger, Zeitschrift für Kristallographie 117, 411, 1962; COD 9008090). The relaxed volume is 1.0% smaller. In the measured cell, the relaxed fractional coordinates put every atom within 0.05 Å of its measured place."], "notes_on_the_results": {"notes": ["Relaxed K₂Ti₆O₁₃: space group C2/m, 21 atoms in the primitive cell, 12.60 Å³ per atom, 3.60 g/cm³", "Neighbours: K has 8 O at 2.67 to 3.10 Å [3 more O at 3.34 to 3.36 Å]. Ti1, Ti2 and Ti3 have 6 O at 1.76 to 2.26 Å [TiO₆ octahedron, uneven bonds, angles 77 to 109°]. O1 has 2 Ti at 1.85 Å (180° apart) and 4 K at 3.10 Å. O2 and O3 have 2 Ti at 1.80 to 1.96 Å (110 to 111° apart) and 2 K at 2.67 to 2.77 Å. O4 has 2 Ti at 1.76 and 1.96 Å (170° apart) and 2 K at 2.89 Å. O5 and O6 have 4 Ti at 1.95 to 2.26 Å. O7 has 3 Ti (2 at 1.94 and 1 at 2.05 Å). The shortest Ti–Ti distance is 3.07 Å, K–Ti 3.44 Å and K–K 3.78 Å.", "Formation energy: −3.242 eV per atom, from bcc K (space group Im-3m), ω-Ti (space group P6/mmm; r²SCAN+D4 puts this form 18 meV per atom lower than hcp Ti) and O₂ molecules.", "Magnetism: no moments survive from a start with parallel spins.", "Band gap (r²SCAN+D4): 3.31 eV, indirect, from the zone-boundary point k = (0.5, 0.5, −0.5) to Γ. The least direct gap is 3.39 eV, at the zone-boundary point k = (0.5, 0.5, 0). Here k is in the reciprocal axes of the conventional cell."]}, "run_times": {"this_calculation": ["r²SCAN+D4 single point (21 atoms, 36 k-points, spin-polarised): 30 s on 4 vCPUs (Intel Xeon).", "r²SCAN+D4 single point (21 atoms, 150 k-points): 11 s on 16 vCPUs (AMD EPYC).", "r²SCAN+D4 relaxation (21 atoms, 36 k-points, 6 steps): 10 s on 16 vCPUs (AMD EPYC).", "r²SCAN+D4 single point with band energies, 2 runs (21 atoms, 36 k-points): 8 s (bands at 89 k-points) and 10 s (bands at 46 k-points) on 16 vCPUs (AMD EPYC).", "Together these used 12 vCPU-minutes."]}}